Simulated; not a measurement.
{"formula": "PbGaCl3", "space_group": "C2/m", "property": "band gap", "method": {"name": "HSE06, without phonons or spin–orbit coupling, but for the values that name the coupling", "program": "dft", "known_error": "In our tests on 56 compounds of Tl, Pb or Bi, HSE06 without spin–orbit coupling missed the measured gap by 0.5 eV on average, and was usually too wide."}, "notes": ["HSE06's band edges were sought on its k-mesh, at points where the ground state's bands lie at or near their edges, and where its own levels pointed to a narrower gap. So a place that symmetry doesn't fix is usually taken from those bands, and is only rough.", "The change that spin–orbit coupling makes to the gap is from HSE06 made self-consistent with it.", "If this is a halide perovskite, its gap with the coupling is far too narrow: in our tests by 0.5 eV with germanium, and in static cubic cells by 1.1 to 2.1 with tin and 1.5 with lead.", "Coordinates of k are in the reciprocal axes of the conventional cell."], "structure": {"cell": {"a": 16.855, "b": 4.346, "c": 9.234, "beta": 120.73}, "sites": [["Pb", "4i", 0.1565, 0, 0.0654], ["Ga", "4i", 0.3887, 0, 0.5582], ["Cl", "4i", 0.0368, 0, 0.2175], ["Cl", "4i", 0.2693, 0, 0.6772], ["Cl", "4i", 0.3478, 0, 0.1472]], "relaxed_in": "r²SCAN+rVV10", "starting_structure": "a calculated one from the Alexandria database"}, "values": {"band_gap_eV": 3.66, "gap_type": "indirect", "valence_top_at": "Γ", "conduction_bottom_at": "zone-boundary point k = (0, 0, 0.5)", "least_direct_gap_eV": 3.77, "least_direct_gap_at": "near k = (0.06, 0, −0.21)", "band_gap_with_spin_orbit_eV": 3.12, "least_direct_gap_with_spin_orbit_eV": 3.24}, "ground_state": {"method": "r²SCAN+rVV10", "program": "dft", "energy_above_hull_meV_per_atom": 106, "band_gap_eV": 3.14, "band_gap_with_spin_orbit_eV": 2.61, "magnetic_order": "none"}, "run_times": {"this_property": ["HSE06 single point with band energies, 2 runs (10 atoms): 16 s (24 k-points, bands at 6 k-points) and 16 s (16 k-points, bands at 2 k-points) on 16 vCPUs (Intel Xeon).", "HSE06+SOC single point with band energies (10 atoms, 16 k-points, bands at 2 k-points): 69 s on 16 vCPUs (Intel Xeon).", "Together these used 27 vCPU-minutes."]}}